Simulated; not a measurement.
{"formula": "Ca3W2N6", "space_group": "I4/mmm", "property": "Seebeck coefficient against doping and temperature", "of": {"carriers": "holes"}, "method": {"name": "Boltzmann equation at a constant relaxation time, on r²SCAN's bands with spin–orbit coupling", "program": "The DFT code and BoltzTraP2 26.3.1", "known_error": "In our tests on six undoped semimetals at 300 K, it had the wrong sign in four, and missed the measured coefficients by 9 to 177 μV/K. In later tests with the DFT code on ScAs and WSi₂, whose bands overlap by over 1 eV, it had the right signs, and missed their small coefficients by up to 7 μV/K. Our only test on a doped crystal whose bands overlap by over 0.1 eV in r²SCAN was Cu₃SbSe₄, which is really a semiconductor, and there it missed measured coefficients by up to 340 μV/K. Our checks add no k-points between the lines that a note describes, so a value can occasionally be off by several times what they show, above all where many bands cross near an edge, as in a supercell."}, "notes": ["Each mass is that of one parabolic band with as many holes and the same conductivity or Seebeck coefficient. Those are of the holes alone, and count the undoped crystal's own among them.", "While one sign of carrier conducts, the coefficient depends on how the relaxation time changes with energy, and not on its length. The second set of values has scattering in proportion to the density of states, which in doped crystals missed measurements by more, nearly always falling short, and sometimes had the wrong sign. Among undoped semimetals it had the measured sign in CoSi, NbP, NbAs, TaAs and ScAs, but on r²SCAN's bands not in Fe₂VAl.", "Doping only moves the Fermi level in the static crystal's bands, which is crude at 10²¹ per cm³. Phonon drag and polarons are left out, and whether the crystal can be so doped or so heated isn't calculated."], "caution": "Some of these results are doubtful; see the notes after them.", "structure": {"cell": {"a": 3.884, "c": 19.691}, "sites": [["Ca", "2a", 0, 0, 0], ["Ca", "4e", 0, 0, 0.1824], ["W", "4e", 0, 0, 0.3959], ["N", "4e", 0, 0, 0.3042], ["N", "8g", 0, 0.5, 0.0835]], "relaxed_in": "r²SCAN", "starting_structure": "a guess, made by putting other elements into another crystal's structure, and relaxing or resizing it with learned potentials"}, "values": {"net_doping_per_cm3": [1e+18, 1e+19, 1e+20, 1e+21], "seebeck_coefficient_microvolt_per_K": {"300 K": [3, 3, 4, 4], "600 K": [5, 5, 5, 8], "900 K": [5, 5, 6, 10]}, "seebeck_coefficient_with_scattering_by_density_of_states_microvolt_per_K": {"300 K": [-26, -25, -20, 3], "600 K": [-28, -28, -26, -1], "900 K": [-28, -28, -27, -9]}, "seebeck_coefficient_by_axis_microvolt_per_K": {"a": {"300 K": [3, 3, 4, 4], "600 K": [5, 5, 5, 8], "900 K": [5, 5, 6, 10]}, "c": {"300 K": [-7, -7, -6, -2], "600 K": [-15, -15, -14, -3], "900 K": [-45, -45, -40, -7]}}, "conductivity_over_relaxation_time_1e18_per_ohm_m_s": {"300 K": [98, 98, 98, 110], "600 K": [98, 99, 99, 110], "900 K": [100, 100, 100, 110]}, "conductivity_over_relaxation_time_by_axis_1e18_per_ohm_m_s": {"a": {"300 K": [150, 150, 150, 160], "600 K": [150, 150, 150, 160], "900 K": [150, 150, 150, 160]}, "c": {"300 K": [0.043, 0.043, 0.042, 0.039], "600 K": [0.044, 0.044, 0.043, 0.04], "900 K": [0.047, 0.047, 0.046, 0.042]}}, "undoped_seebeck_coefficient_microvolt_per_K": {"300 K": 3, "600 K": 5, "900 K": 5}, "undoped_seebeck_coefficient_with_scattering_by_density_of_states_microvolt_per_K": {"300 K": -26, "600 K": -28, "900 K": -28}, "undoped_seebeck_coefficient_by_axis_microvolt_per_K": {"a": {"300 K": 3, "600 K": 5, "900 K": 5}, "c": {"300 K": -7, "600 K": -15, "900 K": -45}}, "undoped_conductivity_over_relaxation_time_1e18_per_ohm_m_s": {"300 K": 98, "600 K": 98, "900 K": 100}, "undoped_conductivity_over_relaxation_time_by_axis_1e18_per_ohm_m_s": {"a": {"300 K": 150, "600 K": 150, "900 K": 150}, "c": {"300 K": 0.043, "600 K": 0.044, "900 K": 0.047}}, "undoped_carriers_of_each_sign_per_cm3": {"300 K": 7.6e+20, "600 K": 7.7e+20, "900 K": 8e+20}, "fermi_level_below_the_valence_band_top_eV": {"300 K": [0.29, 0.29, 0.31, 0.44], "600 K": [0.28, 0.29, 0.3, 0.44], "900 K": [0.28, 0.28, 0.29, 0.44]}, "conductivity_mass_in_electron_masses": {"300 K": [0.86, 0.86, 0.87, 0.93], "600 K": [0.87, 0.87, 0.88, 0.94], "900 K": [0.89, 0.89, 0.89, 0.95]}, "seebeck_mass_in_electron_masses": {"300 K": [1.1, 1.1, 1.1, 1.0], "600 K": [0.99, 0.99, 1.0, 1.0], "900 K": [0.98, 0.98, 0.99, 0.99]}, "highest_power_factor_over_relaxation_time_1e10_W_per_m_K2_s": {"300 K": null, "600 K": 0.61, "900 K": 1.0}, "doping_at_that_power_factor_per_cm3": {"300 K": null, "600 K": 1e+21, "900 K": 1e+21}, "seebeck_coefficient_at_that_power_factor_microvolt_per_K": {"300 K": null, "600 K": 8, "900 K": 10}, "overlap_of_these_bands_eV": 1.07}, "ground_state": {"method": "r²SCAN", "program": "dft", "energy_above_hull_meV_per_atom": 0, "magnetic_order": "none"}, "notes_on_the_results": {"notes": ["The undoped crystal's own electrons and holes change the coefficient by 10 μV/K or more up to 10²¹ per cm³ at 300 K, up to 10²¹ at 600 K and up to 10²¹ at 900 K, and the second set's often at heavier doping and lower temperature too. Those values hang on the overlap, and on giving electrons and holes the same relaxation time. r²SCAN can close a real gap. HSE06 gives these bands no gap.", "The bands have an overlap of 1.07 eV, against an overlap of 1.08 eV without spin–orbit coupling. A narrow gap or an overlap can change much with the method, and these results with it.", "Within 0.3 eV of their top, the valence bands have maxima at the zone-boundary point k = (0.5, 0.5, 0) (one valley) and at the zone-boundary point k = (0.5, 0.5, 0.5) (one valley, 0.27 eV lower). Here k is in the reciprocal axes of the conventional cell. Valleys with a barrier of under 15 meV between them count as one. Where two bands cross, the interpolation can make the crossing look like a valley.", "The sums count the calculated bands' states within 1.2 eV of the band edges, with BoltzTraP2's limit on the Fermi function's argument (fd._FD_XMAX) set to 60. For the second set, our script finds the mean squared velocity at each energy in bins of 0.005 meV, on up to eight randomly shifted k-meshes.", "BoltzTraP2 interpolated the bands from 1,142 k-points that symmetry leaves distinct, and misses further points in and around the overlap by about 1 meV. The crystal's lattice planes lie up to 9.8 Å apart, so each k-point near a band edge was put on a line of 16 across the zone, at right angles to those planes. As a check, the sums were repeated with lines of half as many, and with a Fourier series that is smoother from one line to the next, and on a coarser mesh of the interpolated bands, each time with other random shifts. That changes the given tables of Seebeck coefficients and conductivities by 2% or less, with a coefficient's size taken as at least 86 μV/K and at most 500. Any that it changes by over 5%, or doesn't give, is null, as is an axis's coefficient wherever its conductivity is. So is any mass or power factor that rests on one, or itself changes by over 10%, or whose best doping isn't settled.", "If the real crystal has a gap, even HSE06 may leave it too narrow or closed, since the structure was relaxed without one, which can move the bonds that set it.", "The undoped values hang on the overlap, and the coefficient above all on the assumption that electrons and holes have the same relaxation time. At 300, 600 and 900 K the two sets disagree even in its sign, so the bands alone don't settle it.", "The values without an axis are for grains of all orientations side by side. It can conduct under 5% as well along c as it does at best, so the coefficient there is of little use, and a few carriers of the other sign can set it.", "The highest power factor is sought among the dopings of 10¹⁷ to 10²¹ per cm³ that give the coefficient the carriers' own sign, and leave the Fermi level within 0.5 eV of the overlap. At 600 and 900 K it is still rising at one of those limits. At 600 and 900 K its coefficient is under 100 μV/K in size, so the carriers' own conduction of heat would leave a poor thermoelectric.", "The remaining notes are on the crystal's structure and ground state.", "The crystal's relaxation began in space group C2 with 11 atoms in the primitive cell, and ended within 0.03 Å of the higher symmetry of space group I4/mmm."]}, "run_times": {"this_property": ["r²SCAN+SOC single point with band energies, 4 runs (11 atoms, 512 k-points): from 19 s (bands at 35 k-points) to 1.8 min (bands at 246 k-points) on 16 vCPUs, summing to 3.6 min.", "r²SCAN+SOC single point with band energies, 3 runs (11 atoms, 512 k-points): from 3.6 min to 9.6 min (both of those: bands at 170 k-points) on 4 vCPUs (Intel Xeon), summing to 19 min.", "BoltzTraP2, band interpolation and Boltzmann transport, 4 runs (11 atoms, 8 bands): from 25 s to 75 s (both of those: 1,142 irreducible k-points) on 4 vCPUs, summing to 2.8 min.", "BoltzTraP2, band interpolation and search for valleys (11 atoms, 8 bands, 637 irreducible k-points): 16 s on 4 vCPUs (AMD EPYC).", "Together these used 2.4 vCPU-hours."]}}